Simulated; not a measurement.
{"formula": "Sr6Y2Al4O15", "space_group": "C2", "property": "point defect", "of": {"defect": "Zr on Y's site"}, "method": {"name": "HSE06 supercell at one k-point, with the atoms held where r²SCAN left them after a search in PBEsol, and corrected for its size", "program": "VASP 6.6.1, with our DFT code for the band gap and the permittivities, and pydefect 0.10.1 for the correction", "known_error": "Twenty donors' levels were 0.13 eV from measured ones on average, but the eight deeper than 0.1 eV were 0.3 off and the worst 1.2."}, "notes": ["Charges from +1 to −1 were calculated, in a supercell of 81 atoms whose images lie 9.6 Å apart. There, at one k-point, VASP relaxed ten defect structures with PBEsol, and then, with r²SCAN, the best at each charge that the defect held. A relaxation stops, often at its first step in the second functional, once it is predicted to gain under 4 meV more in the first or 8 meV in the second, and that gain is counted. One that runs out of steps may have up to 50 meV left. The size correction (after Kumagai and Oba) uses a static permittivity of 12 to 21 by axis.", "Where Zr has a partly filled d or f shell, its levels are less sure, since its structures and spins are r²SCAN's, and a hybrid too can misplace such a shell.", "Only the nearest neighbours are listed, so longer bonds may be left out.", "The remaining notes are on the crystal's structure and ground state.", "The gap in r²SCAN is typically 20 to 30% too narrow, by our tests."], "caution": "Some of these results are doubtful; see the notes after them.", "structure": {"cell": {"a": 17.58, "b": 5.733, "c": 7.697, "beta": 90.75}, "sites": [["Sr", "2a", 0, 0, 0], ["Sr", "2b", 0, 0.9351, 0.5], ["Sr", "4c", 0.1591, 0.5644, 0.9671], ["Sr", "4c", 0.1733, 0.5451, 0.5042], ["Y", "4c", 0.157, 0.0404, 0.2463], ["Al", "4c", 0.0131, 0.5004, 0.2267], ["Al", "4c", 0.1907, 0.0521, 0.7561], ["O", "2a", 0, 0.5037, 0], ["O", "4c", 0.0432, 0.2159, 0.272], ["O", "4c", 0.0706, 0.6136, 0.6918], ["O", "4c", 0.0883, 0.7039, 0.2589], ["O", "4c", 0.1371, 0.0324, 0.9481], ["O", "4c", 0.1592, 0.0398, 0.5372], ["O", "4c", 0.2399, 0.3199, 0.7667], ["O", "4c", 0.2393, 0.3293, 0.2269]], "relaxed_in": "r²SCAN", "starting_structure": "a calculated one from the Materials Project"}, "values": {"host_band_gap_eV": 5.72, "stable_charges": [1, 0], "further_charges_may_be_stable": true, "transition_levels": [{"charges": "+1/0", "above_valence_band_eV": null, "below_conduction_band_eV": null}]}, "ground_state": {"method": "r²SCAN", "program": "our DFT code", "energy_above_hull_meV_per_atom": 0, "magnetic_order": "none"}, "notes_on_the_results": {"notes": ["VASP then ran HSE06 on two of the defect's structures and on the perfect cell, with the atoms held. Those are the states that were stable in r²SCAN or might become so, and the hybrid hasn't tested any other charge. The valence-band top is the perfect cell's highest level, moved by r²SCAN's step from its k-point to the true top, and the gap of 5.7 eV is HSE06's by our DFT code.", "As the Fermi level rises through the gap, the defect's charge goes from +1 to 0. (+1/0) isn't settled: at a charge of 0, the study in r²SCAN traps its electron, and the hybrid binds it less than that study does, and by under 0.6 eV if at all, on a structure from that study. It isn't known whether the defect can turn negative.", "Counting from the valence-band top, the study from r²SCAN's energies, in the same gap, has (+1/0) at 4.56 eV. Not all of that study's levels are settled.", "At a charge of +1, it has 6 O at 2.09 to 2.20 Å, where Y had 6 O at 2.21 to 2.32 Å.", "The study in r²SCAN traps an electron 1.16 eV from the conduction-band bottom, at a charge of 0. Methods can differ by half an eV or more on such a carrier, even on one structure.", "These further numbers aren't settled. A state at a charge of 0 isn't counted, since a carrier is bound less than in the study in r²SCAN. If it is counted, then by HSE06's own states, at +1 and 0, (+1/0) lies 0.37 eV below the conduction-band bottom.", "No starting structure put a second electron into the first one's distortion, so a state with two may lie lower than any here, which would deepen its level or add one.", "HSE06 often makes so wide a gap too narrow, by a few tenths of an eV or, in the widest, by over 2 eV, so levels may lie further from one edge or both than is given, and one just inside the true gap may be missed."]}, "run_times": {"this_property": ["Our DFT code, r²SCAN single point (27 atoms, 24 k-points): 18 s on 4 vCPUs (Intel Xeon).", "Our DFT code, HSE06 single point with band energies (27 atoms, 15 k-points, bands at 3 k-points): 6.9 min on 16 vCPUs (Intel Xeon).", "Our DFT code, r²SCAN single point with band energies (27 atoms, 50 k-points, bands at 4 k-points): 35 s on 16 vCPUs (Intel Xeon).", "Our DFT code, r²SCAN DFPT Γ-point phonons, permittivity and Born charges with their ground state (27 atoms, 24 k-points, 48-point k-mesh for the field's response in a reduced basis): 33 min on 16 vCPUs (Intel Xeon).", "pydefect, finite-size charge corrections, 16 runs: 2 to 4 s each on 4 vCPUs, summing to 46 s.", "Its runs, timed or not, include those on the perfect crystal, and the semilocal search for the defect's structures."]}}